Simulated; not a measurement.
{"formula": "CaInGaF6", "space_group": "P312", "property": "dielectric response", "method": {"name": "r²SCAN perturbation theory, at 0 K", "program": "dft", "known_error": "In our tests against measurements, in r²SCAN, electronic permittivities of main-group and closed-shell compounds were typically 4% too high (65 crystals), and static ones under 20 were 4% off (85, mostly measured at room temperature)."}, "notes": ["The indices and the reflectance, at normal incidence, hold well below the gap and above the vibrations, and the polarisability is by Clausius and Mossotti's relation. A single permittivity is a mean over directions, and the single index and the reflectance follow from the mean electronic permittivity. The principal indices are listed lowest first, and the birefringence is their spread.", "Tensors have x along a and y in the plane of a and b, and a Born tensor is that of the atom at its site's listed position, with a row for each direction of the field.", "The listed frequencies are harmonic, at Γ and transverse, with each degenerate set given once. Stability away from Γ wasn't calculated.", "The static permittivity is for a cell that keeps its shape, so it leaves out any part from a piezoelectric strain.", "The remaining notes are on the crystal's structure and ground state.", "The gap of a halide in r²SCAN is typically 25 to 35% too narrow, by our tests."], "values": {"static_permittivity": 12.6, "electronic_permittivity": 2.42, "ionic_permittivity": 10.1, "refractive_index": 1.56, "principal_refractive_indices": [1.551, 1.557, 1.557], "birefringence": 0.007, "reflectance_below_the_gap": 0.047, "electronic_polarisability_Å3_per_formula_unit": 12.0, "static_permittivity_tensor": [[10.6, 0, 0], [0, 10.6, 0], [0, 0, 16.4]], "electronic_permittivity_tensor": [[2.43, 0, 0], [0, 2.43, 0], [0, 0, 2.4]], "born_charges_e": [{"site": "Ca", "mean": 2.38, "tensor": [[2.56, 0, 0], [0, 2.56, 0], [0, 0, 2.01]]}, {"site": "In", "mean": 1.71, "tensor": [[1.57, 0, 0], [0, 1.57, 0], [0, 0, 2.01]]}, {"site": "Ga", "mean": 3.11, "tensor": [[3.16, 0, 0], [0, 3.16, 0], [0, 0, 3.02]]}, {"site": "F", "mean": -1.2, "tensor": [[-1.11, -0.03, 0.17], [-0.09, -1.32, -0.5], [0.1, -0.5, -1.17]]}], "infrared_active_frequencies_cm-1": [43, 53, 75, 109, 163, 211, 257, 281, 329, 347, 359, 433, 459], "permittivity_that_each_adds": [3.37, 3.88, 0.74, 0.01, 0.07, 0.25, 0.37, 0.16, 0.0, 0.3, 0.61, 0.18, 0.18], "other_optical_frequencies_cm-1": [186, 374, 506], "highest_polar_longitudinal_frequency_cm-1": 513}, "structure": {"cell": {"a": 5.667, "c": 5.632}, "sites": [["Ca", "1a", 0, 0, 0], ["In", "1d", "1/3", "2/3", 0.5], ["Ga", "1e", "2/3", "1/3", 0], ["F", "6l", 0.3794, 0.0661, 0.8098]], "relaxed_in": "r²SCAN", "starting_structure": "a calculated one from the Alexandria database"}, "ground_state": {"method": "r²SCAN", "program": "dft", "energy_above_hull_meV_per_atom": 69, "magnetic_order": "none"}, "notes_on_the_results": {"notes": ["Of the 10.1 that the ions add to the mean permittivity, 3.88 comes from the vibration at 53 cm⁻¹ (kinetic energy 65% In and 21% F) and 3.37 from that at 43 cm⁻¹ (45% F, 40% In and 13% Ga). The polar vibrations' mean frequency, weighted by what each adds and taken over inverse squares, is 55 cm⁻¹.", "The lowest optical vibration's kinetic energy is 45% F, 40% In and 13% Ga, and the highest one's 100% F."]}, "run_times": {"this_property": ["r²SCAN DFPT Γ-point phonons, permittivity and Born charges with their ground state (9 atoms, 4×4×4 k-mesh, further k-points of its own for the field's response): 9 s on 16 vCPUs (AMD EPYC)."]}}